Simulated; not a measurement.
{"formula": "Fe2CoAl8", "space_group": "C2/m", "property": "relaxed structure and formation energy", "method": {"name": "r²SCAN", "program": "dft", "known_error": "On magnetic metals in our tests, it missed measured formation enthalpies by 0.08 eV per atom and volumes by 2% on average. Its competing phases and elements may have used one too. Put on one zero, their energies agreed within 0.13 meV per atom in nine of ten, but about one magnetic run in fifty ended in another state."}, "notes": ["A learned potential took the relaxation's first steps, and DFT finished it. No distortion of lower symmetry was looked for, except any that an order of spins or orbitals brings, so the crystal may be unstable against one.", "The hull is built from a list of measured and predicted phases of these elements, in the same method. Most of those were relaxed by a learned potential and then loosely by DFT, which in a few left the potential's cell as it was.", "In our tests the cohesive energies of 22 transition metals missed by 0.4 eV per atom on average, and a compound carries its elements' errors in proportion.", "The states at the Fermi level are averaged over about 0.1 eV.", "A label such as Al1 counts that element's sites, in the structure's order.", "The formation energy is relative to ferromagnetic bcc Fe, ferromagnetic fcc Co (lower in r²SCAN than its usual form) and fcc Al.", "Our list of phases has no other structure of this formula, so none was compared.", "r²SCAN puts the magnetic metals Cr, Fe and Co too low in energy beside many of their compounds, so one that has been made can seem unstable, most of all where that element is among its competing phases. In our tests, the formation energies of CoSb, Co₂P, Zr₂Co, HfCo₂, FeGe, FeSi and Cr₃Si lay about 0.1 to 0.2 eV per atom above measured ones, but those of Pt's alloys with Cr or Fe (CrPt₃, FePt, FePt₃ and Fe₃Pt) lay about as far below.", "r²SCAN can give a metal moments that are too large, or that the real one lacks, and can choose the wrong order."], "caution": "Some of these results are doubtful; see the notes after them.", "values": {"formation_energy_eV_per_atom": -0.185, "energy_above_hull_meV_per_atom": 102, "cohesive_energy_eV_per_atom": 4.08, "band_gap_eV": 0.0, "states_at_fermi_level_per_eV_per_atom": 0.33, "unenhanced_sommerfeld_coefficient_mJ_per_K2_per_mol_of_atoms": 0.77, "density_g_per_cm3": 4.08, "volume_Å3_per_atom": 14.29, "magnetic_order": "antiferromagnetic", "kind_of_order_is_decided_in_this_method": true, "net_moment_μB_per_formula_unit": 0.0, "dimensions_of_bonding": 3, "is_polar": false, "nearest_neighbours_Å": {"Co–Al": 2.37, "Fe–Al": 2.45}, "neighbours": {"Fe": "10 Al at 2.45 to 2.84 Å", "Co": "8 Al (2 at 2.37, 4 at 2.41 and 2 at 2.45 Å) [cube]", "Al1": "1 Co at 2.37 Å, 8 Al at 2.60 to 3.00 Å and 2 Fe at 2.84 Å", "Al2": "1 Co at 2.45 Å, 3 Fe (1 at 2.45 and 2 at 2.50 Å) and 7 Al at 2.60 to 2.84 Å", "Al3": "4 Fe (2 at 2.50, 1 at 2.53 and 1 at 2.61 Å) and 6 Al at 2.60 to 2.84 Å", "Al4": "2 Co at 2.41 Å, 1 Fe at 2.45 Å and 8 Al at 2.60 to 3.06 Å"}, "shortest_distances_of_other_pairs_Å": {"Fe–Fe": 3.1}, "lowest_mixture_of_other_formulas": [{"formula": "Fe4Al13", "space_group": "C2/m", "share_of_atoms": 0.464, "formation_energy_eV_per_atom": -0.221, "structure_is_from": "the Materials Project"}, {"formula": "Co2Al5", "space_group": "P6_3/mmc", "share_of_atoms": 0.318, "formation_energy_eV_per_atom": -0.408, "structure_is_from": "the Materials Project"}, {"formula": "FeAl2", "space_group": "I4/mmm", "share_of_atoms": 0.218, "formation_energy_eV_per_atom": -0.251, "structure_is_by_analogy": true}], "energy_above_that_mixture_meV_per_atom": 102}, "structure": {"cell": {"a": 16.324, "b": 4.071, "c": 4.935, "beta": 106.57}, "sites": [["Fe", "4i", 0.3078, 0, 0.2054], ["Co", "2a", 0, 0, 0], ["Al", "4i", 0.0865, 0, 0.4756], ["Al", "4i", 0.1517, 0, 0.0218], ["Al", "4i", 0.2624, 0, 0.6711], ["Al", "4i", 0.4559, 0, 0.1814]], "relaxed_in": "r²SCAN", "before_relaxation": {"source": "a calculated one from the Alexandria database", "space_group": "C2/m", "cell": {"a": 16.316, "b": 4.066, "c": 4.997, "beta": 107.13}, "sites": [["Fe", "4i", 0.3065, 0, 0.2059], ["Co", "2a", 0, 0, 0], ["Al", "4i", 0.0904, 0, 0.4693], ["Al", "4i", 0.1513, 0, 0.011], ["Al", "4i", 0.2666, 0, 0.6723], ["Al", "4i", 0.4558, 0, 0.1815]]}}, "notes_on_the_results": {"notes": ["In its magnetic order, a distortion strains the crystal by up to 0.5% and shifts atoms by up to 0.03 Å, which is averaged out in the structure that is given."]}, "run_times": {"relaxation_and_ground_state": ["The learned potential PET-OMat, first guess at the structure, which DFT may not use (11 atoms): 13 s on 4 vCPUs (AMD EPYC).", "r²SCAN single point, 2 runs (11 atoms): 8 s (280 k-points, light settings) and 16 s (64 k-points, spin-polarised) on 4 vCPUs (AMD EPYC).", "r²SCAN single point, 22 runs (spin-polarised): from 10 s (11 atoms, 280 k-points, light settings) to 70 s (22 atoms, 320 k-points) on 16 vCPUs (AMD EPYC), summing to 8.1 min.", "r²SCAN relaxation, 5 runs (spin-polarised): from 25 s (11 atoms, 243 k-points, 7 steps) to 81 s (11 atoms, 240 k-points, 15 steps) on 16 vCPUs (AMD EPYC), summing to 3.8 min.", "r²SCAN single point, 4 runs (spin-polarised, light settings): from 43 s (11 atoms, 288 k-points) to 80 s (11 atoms, 243 k-points) on 16 vCPUs (AMD EPYC), summing to 4.0 min.", "r²SCAN single point with band energies (22 atoms, 320 k-points, bands at 394 k-points, spin-polarised): 1.8 min on 16 vCPUs (AMD EPYC).", "Together these used 4.7 vCPU-hours."]}}